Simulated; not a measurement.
{"formula": "LaPt4In", "space_group": "F-43m", "property": "electric field gradients and quadrupole couplings", "method": {"name": "r²SCAN", "program": "dft", "known_error": "In our tests on 74 crystals, 83 quadrupole couplings of various elements lay typically 10% from the measured ones, and within 25% four times in five, though small ones can be far off."}, "notes": ["The gradients are for atoms at rest. Vzz is the tensor's principal value of largest size.", "Spin–orbit coupling is left out, which can move the gradients at and beside Pt and In. In our tests it moved some heavy elements' by next to nothing, and Bi's in Bi₂Se₃ by over half."], "structure": {"cell": {"a": 7.698}, "sites": [["La", "4a", 0, 0, 0], ["Pt", "16e", 0.6242, 0.6242, 0.6242], ["In", "4c", 0.25, 0.25, 0.25]], "relaxed_in": "r²SCAN", "starting_structure": "a calculated one from the Materials Project"}, "values": {"sites": {"La": {"Vzz_1e21_V_per_m2": 0.0}, "Pt": {"Vzz_1e21_V_per_m2": null}, "In": {"Vzz_1e21_V_per_m2": 0.0}}}, "ground_state": {"method": "r²SCAN", "program": "dft", "energy_above_hull_meV_per_atom": 0, "magnetic_order": "none"}, "notes_on_the_results": {"notes": ["In 10²¹ V/m², Vzz comes out as −28.9 (asymmetry 0.00) at Pt. That isn't given as a value, since it's what is left of large parts that cancel, on which our codes have disagreed."]}, "run_times": {"this_property": ["r²SCAN single point with electric field gradients, 2 runs (6 atoms): 19 s (12×12×12 k-mesh) and 40 s (15×15×15 k-mesh) on 4 vCPUs."]}}